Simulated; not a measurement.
{"property": "capture of carriers at a defect's level", "host": "monoclinic HfO₂", "formula": "HfO2", "space_group": "P2_1/c", "defect": "Sn on a site of Hf next to Y on a site of Hf", "symbol": "Sn_Hf–Y_Hf", "level": "(0/-1)", "series": ["Capture at the levels of Sn_Hf–Y_Hf in monoclinic HfO₂", "Capture at the (0/-1) level of Sn_Hf in monoclinic HfO₂, alone and with a neighbouring defect", "Capture at the (0/-1) level of Y_Hf in monoclinic HfO₂, alone and with a neighbouring defect"], "method": "Every value is calculated by DFT, and not measured, in our plane-wave PAW DFT code. Each is under its method's name: the screened hybrid HSE06; DD-r²SCAN, which is r²SCAN with a share of 1/ε∞ = 0.22 of unscreened exact exchange; the middle-range hybrid HISS; or plain r²SCAN, whose gap is too narrow. The cell has 144 sites, on r²SCAN's lattice, with one mean-value k-point and smooth cutoffs centred on 510 eV (HSE06 and HISS) and 540 eV (DD-r²SCAN and r²SCAN). Each charge's start came from a search of many sites, shapes and spins in r²SCAN and HSE06, on an earlier build. HSE06 relaxed those starts. To find two states that a downhill path joins, one charge's structure is then given the other charge and relaxed. Each method relaxed both states at those spins, and followed each along the line through the minima, with closed shells kept unpolarised. Lower electronic states were searched for at both minima's structures, and not at the other points. The points take a looser SCF tolerance than the default, which moved a test's energy by under 0.2 meV. Where the carrier leaves its orbital on the defect, the difference of the two curves is extended as a straight line. Levels have Kumagai and Oba's correction (Phys. Rev. B 89, 195205), and count from that method's own band edges. The ions beyond the cell are added, as a second vibration that a point charge displaces, to the relaxation energies, Huang–Rhys factors, light, barriers and cross-sections. Cross-sections follow Alkauskas, Yan and Van de Walle (Phys. Rev. B 90, 075202), on each method's anharmonic curves. All take HSE06's electron–phonon coupling with the bands within 26 meV of the edge, uncorrected for the cell's charge, and a point charge's Sommerfeld factor at HSE06's harmonic mean mass. That analysis is by our own code. There is no spin–orbit coupling, dispersion term, vibrational entropy or narrowing of the gap by vibrations.", "lab_check": {"result": "This kind missed most of the marks that were set before it was compared with measurements. Only its levels passed. The figures are HSE06's, mostly for Si, Ge and GaN, and no gate oxide or silicon nitride was checked.", "levels": "Passed in HSE06 and DD-r²SCAN, and missed in the other two. 55 of 57 were found, and missed by 0.13 eV on average (10% of the gap), and by up to 0.67. DD-r²SCAN's missed by 0.13, HISS's by 0.18 and r²SCAN's by 0.28. Differences within a host missed by 0.14 eV, which is 90% of their mean size, though those over 0.2 eV had the right sign in 93% of pairs. The only three in oxides (Ga₂O₃ and ZnO) were all about 0.4 eV too shallow (34 to 71% of their depth). HSE06's gaps of GaN and AlN are 8% too narrow, and the other hybrids' 5 to 16% too wide. Oxides' gaps may be further off.", "relaxation_energies": "Missed. 20 were too large by 0.17 eV on average (53% of the measured mean), as an offset and not a factor, and the other hybrids' were larger still. In GaN about 0.07 eV of that comes from how the measured ones are defined. Changes within a host were good to 28%, and those over 0.1 eV had the right sign in 96% of pairs. Ten phonon energies were 37% too low, largely as they leave out the ions beyond the cell.", "light": "Missed. All 16 energies were too low, by 0.45 eV on average (17%; DD-r²SCAN's missed by 12% and HISS's by 11%) and by up to 1.3 in ZnO, though changes over 0.2 eV within a host all had the right sign. Ten widths in GaN were within 11% on average, but their order was unreliable.", "cross_sections": "Missed badly. 30 of 44 got a value. The 16 that release under three times their relaxation energy were off by a median factor of 10, and by up to 10⁵. The other 14 were off by a median factor of about 6,000, and by up to 10¹⁰ or more, nearly all too low, as were all 7 at attractive centres.", "barriers": "Missed. The cross-sections' own had a value for only 11, which missed by 0.02 eV on average, or as much as their size. Of the 16 classical barriers on the curves, 8 were under 0.1 eV, and the rest were 0.12 to 2.3 eV. So a high barrier or a small cross-section here doesn't show that the real capture is slow."}, "known_error": "A random sample, of 69 levels of 25 defects, was repeated in HSE06 in a cell about twice as large, at one k-point. In gaps over 2 eV the levels moved by 0.3% of the gap on average, the relaxation energies by 1.5% of their mean and the barriers by 5% of theirs. In narrower gaps those were 1.3%, 7% and 27%, the last mostly in a few cases. Cross-sections typically moved under twofold, but at worst by over 10⁵ (in Ge). By the later, fuller set of those repeats, about one in nine distances between the minima, and one in seven Huang–Rhys factors, moved by 10% or more. Searching 26 crossings in all coordinates changed their barriers by about 20% of their mean, and lowered 5 by over 0.1 eV. In a small cell, VASP's HSE06 repeated 172 sums of the two relaxation energies to 0.3% of their mean in the wider gaps, and to 0.5% in the narrower. In one more it ended in another electronic state, and was 55% higher. A barrier that rests on an extended curve is rough. Searching 61 defects again, with three times the random moves, found a lower state at 7 of their 183 stable charges (4%).", "definitions": "Q is the mass-weighted distance along the straight line from the higher charge's minimum (x = 0) to the lower's (x = 1). A charge's relaxation energy is its energy at the other's structure above its own minimum. Its phonon energy is from the cell's curvature along Q about that minimum, and its Huang–Rhys factor counts the phonons in its relaxation. A barrier on the curves is the least classical energy at which the two states meet, with the carrier at its band's edge. Tunnelling or a crossing off the line can make a real activation energy far lower, and a repulsive centre's field adds to it. Marcus's is (released − λ)²/4λ, for the mean relaxation energy λ, where the two are within twofold. A capture is inverted if it releases more than the final charge's relaxation energy. Light's energies are vertical ones, between the level and that band's edge. They're given where they lie in the gap and both charges keep the carrier on the defect, and don't show that it glows. A width is at half height, for a Gaussian. It takes one vibration along the line for all those in the cell, and so is narrower than they would give wherever soft and stiff ones both take part. A cross-section is for direct capture by many phonons alone, into one final structure, and is the coefficient over √(3kT/m), with the density-of-states mass. It leaves out capture through excited or hydrogen-like states, other vibrations, Auger capture and light, so a real one can be far larger. The carrier is taken to be in its band, though many oxides trap holes by themselves. A host's atom between the sites, with an empty site beside it, has sometimes just swung aside by about 1 Å, with its bonds whole. A small v is a vacancy.", "notes_with_values_in_HSE06_unless_they_name_another_method": ["In this host HSE06 traps a hole with no defect, about 0.11 eV from its band's edge. So a defect binds one only by as much as its level is deeper than that."], "band_gap_eV": {"HSE06": 5.72, "DD-r²SCAN": 6.58, "HISS": 6.58, "r²SCAN": 4.59}, "level_above_valence_band_eV": {"HSE06": 0.65, "DD-r²SCAN": 1.11, "HISS": 1.11, "r²SCAN": 0.05}, "distance_between_the_minima_u½Å": {"HSE06": 3.13, "DD-r²SCAN": 3.22, "HISS": 3.29, "r²SCAN": 2.71}, "longest_move_of_an_atom_Å": {"HSE06": 0.24, "DD-r²SCAN": 0.21, "HISS": 0.2, "r²SCAN": 0.19}, "part_of_each_relaxation_energy_from_ions_beyond_the_cell_eV": 0.28, "states": [{"charge": 0, "net_spin_μB": 1, "structure_in_HSE06": "One Y lies on a 7-fold site of Hf, with 7 O at 2.14 to 2.39 Å. One Sn lies on a 7-fold site of Hf, with 6 O at 2.00 to 2.12 Å. Those two atoms are 3.94 Å apart.", "relaxation_is_a_rough_one_from_an_extended_curve_in": "HSE06, DD-r²SCAN and r²SCAN", "relaxation_energy_eV": {"HSE06": 1.06, "DD-r²SCAN": 1.19, "HISS": 1.29, "r²SCAN": 0.83}, "phonon_energy_meV": {"HSE06": 27, "DD-r²SCAN": 28, "HISS": 29, "r²SCAN": 22}, "Huang_Rhys_factor": {"HSE06": 31.0, "DD-r²SCAN": 36.0, "HISS": 38.0, "r²SCAN": 28.0}}, {"charge": -1, "net_spin_μB": 0, "structure_in_HSE06": "One Y lies on a 7-fold site of Hf, with 7 O at 2.16 to 2.36 Å. One Sn lies on a 7-fold site of Hf, with 7 O at 1.98 to 2.57 Å. Those two atoms are 3.88 Å apart.", "relaxation_energy_eV": {"HSE06": 1.45, "DD-r²SCAN": 1.37, "HISS": 1.43, "r²SCAN": 1.02}, "phonon_energy_meV": {"HSE06": 32, "DD-r²SCAN": 30, "HISS": 30, "r²SCAN": 30}, "Huang_Rhys_factor": {"HSE06": 40.0, "DD-r²SCAN": 39.0, "HISS": 41.0, "r²SCAN": 28.0}}], "electron_capture": {"reaction": "Sn_Hf–Y_Hf(0) + e⁻ → Sn_Hf–Y_Hf(-1)", "centre": "neutral", "energy_released_eV": {"HSE06": 5.07, "DD-r²SCAN": 5.47, "HISS": 5.46, "r²SCAN": 4.54}, "barrier_on_the_curves_eV": {"DD-r²SCAN": "over 2.5", "HISS": "over 2.5"}, "Marcus's_barrier_eV": {"HSE06": "over 2.5", "DD-r²SCAN": "over 2.5", "HISS": "over 2.5", "r²SCAN": "over 2.5"}, "emitted_light_eV": {"HSE06": 3.62, "DD-r²SCAN": 4.1, "HISS": 4.03, "r²SCAN": 3.52}, "its_width_at_0_K_eV": {"HSE06": 0.6, "DD-r²SCAN": 0.56, "HISS": 0.57, "r²SCAN": 0.53}, "doubts_on_the_cross_section": "In HSE06 the capture releases over three times its relaxation energy, where one vibration gives far too little, and other routes usually take over.", "direct_multiphonon_cross_section_at_300_K_cm²": {"HSE06": "under 1e-24", "DD-r²SCAN": "under 1e-24", "HISS": "under 1e-24", "r²SCAN": "under 1e-24"}, "in_HSE06": {"coupling_eV_per_u½Å": 0.017, "coupling_taken_at": "Sn_Hf–Y_Hf(0)", "Sommerfeld_factor_at_300_K": 1.0}}, "hole_capture": {"reaction": "Sn_Hf–Y_Hf(-1) + h⁺ → Sn_Hf–Y_Hf(0)", "centre": "attractive", "energy_released_eV": {"HSE06": 0.65, "DD-r²SCAN": 1.11, "HISS": 1.11, "r²SCAN": 0.05}, "barrier_rests_on_an_extended_curve_in": "HSE06, DD-r²SCAN and r²SCAN", "barrier_on_the_curves_eV": {"HSE06": 0.05, "DD-r²SCAN": 0.0, "HISS": 0.01}, "Marcus's_barrier_eV": {"HSE06": 0.07, "DD-r²SCAN": 0.01, "HISS": 0.01, "r²SCAN": 0.21}, "absorbed_light_that_frees_the_carrier_eV": {"HSE06": 2.1, "DD-r²SCAN": 2.48, "HISS": 2.55, "r²SCAN": 1.07}, "doubts_on_the_cross_section": "The coupling along the line is very weak, as it is where symmetry forbids it, so other vibrations, or a band just past the edge, may carry the capture. An attractive centre often captures much faster through its hydrogen-like states.", "direct_multiphonon_cross_section_at_300_K_cm²": {"HSE06": 9.8e-17, "DD-r²SCAN": 5.2e-16, "HISS": 4.3e-16, "r²SCAN": 2.2e-19}, "its_range_among_the_hybrids_in_decades": 0.7, "in_HSE06": {"coupling_eV_per_u½Å": 0.001, "coupling_taken_at": "Sn_Hf–Y_Hf(0)", "Sommerfeld_factor_at_300_K": 15.0, "coefficient_at_300_K_cm³_per_s": 6.5e-10, "cross_section_cm²": {"150 K": 1.4e-16, "450 K": 8.1e-17}, "its_activation_energy_near_300_K_eV": -0.01}}, "agreement_between_methods": {"the_level_lies": {"in the gap's lower half": "HSE06, DD-r²SCAN, HISS and r²SCAN"}, "the_lower_barrier_on_the_curves_is": {"the hole's": "HSE06, DD-r²SCAN, HISS and r²SCAN"}, "the_electron's_capture_is": {"inverted": "HSE06, DD-r²SCAN, HISS and r²SCAN"}, "the_hole's_capture_is": {"not inverted": "HSE06, DD-r²SCAN, HISS and r²SCAN"}, "range_of_λ_among_the_hybrids_as_percent_of_its_mean": 8}, "atoms_in_HSE06": {"orbital_that_takes_the_carrier": "By Löwdin's projections at x = 0.5 and one k-point, which can make like atoms differ, it has 49% on O13 (mostly p) and 28% on O2 (mostly p), and 7% on the half of the atoms that is furthest from the defect.", "bonds_and_near_distances_that_change_most_Å_from_0_to_-1": ["O2–O13 2.24 → 2.51", "O2–Y1 2.385 → 2.187", "Hf3–O13 2.182 → 2.065", "O5–Sn1 2.078 → 2.157", "Hf1–O14 2.087 → 2.160", "Hf4–O3 2.377 → 2.315", "Hf2–O13 2.203 → 2.145"], "columns": "atom | place at x = 0, in Å from the defect's middle | move to x = 1, in Å | moments at x = 0 and 1, in μB | Bader charges likewise", "nearest_atoms": ["Y1 | 1.41 1.35 -0.29 | 0.03 0.00 0.00 | 0.02 0.00 | 2.27 2.26", "Sn1 | -1.41 -1.35 0.29 | 0.02 0.08 -0.09 | 0.00 0.00 | 2.62 2.62", "O1 | 0.36 -2.27 0.43 | -0.02 -0.02 0.01 | 0.00 0.00 | -1.36 -1.35", "O2 | -0.66 0.23 -0.70 | 0.24 0.02 0.05 | 0.34 0.00 | -1.16 -1.36", "O3 | -2.11 -2.54 -1.25 | 0.03 -0.04 -0.01 | 0.01 0.00 | -1.38 -1.38", "O4 | -0.63 -0.52 2.03 | -0.02 -0.02 0.01 | 0.00 0.00 | -1.36 -1.36", "O5 | -2.50 -2.77 1.35 | 0.01 0.03 -0.02 | 0.00 0.00 | -1.39 -1.39", "O6 | -2.97 -0.12 1.05 | 0.01 0.01 0.01 | 0.00 0.00 | -1.39 -1.39", "O7 | 0.24 2.98 0.46 | 0.03 0.03 -0.01 | 0.00 0.00 | -1.37 -1.37", "O8 | 2.18 -0.14 1.18 | 0.02 0.00 0.01 | 0.00 0.00 | -1.42 -1.42", "O9 | 0.68 2.07 -2.28 | -0.01 0.01 0.00 | 0.00 0.00 | -1.37 -1.37", "O10 | 3.07 2.55 -1.34 | 0.03 0.01 -0.01 | 0.00 0.00 | -1.41 -1.42", "O11 | 2.60 -0.21 -1.53 | 0.03 0.00 -0.01 | 0.00 0.00 | -1.41 -1.41", "O12 | 2.63 2.48 1.37 | 0.02 0.01 0.01 | 0.00 0.00 | -1.41 -1.42", "O13 | -2.66 0.03 -1.67 | -0.05 -0.08 0.04 | 0.55 0.00 | -1.02 -1.39", "Hf1 | -0.99 1.01 -2.62 | -0.03 -0.06 0.11 | 0.00 0.00 | 2.76 2.76", "Hf2 | -3.63 1.45 -0.29 | 0.01 -0.06 -0.05 | 0.00 0.00 | 2.77 2.78", "Hf3 | -3.22 -1.64 -2.96 | -0.01 0.06 0.03 | 0.01 0.00 | 2.76 2.76", "Hf4 | -0.97 -4.21 -2.49 | -0.01 0.02 0.00 | 0.00 0.00 | 2.76 2.76", "O14 | -1.67 2.47 -3.95 | 0.00 -0.02 0.03 | 0.00 0.00 | -1.41 -1.41", "O15 | -4.39 2.09 -2.18 | -0.03 0.02 -0.01 | 0.02 0.00 | -1.35 -1.36"]}, "curves_in_HSE06": {"columns": "x | Q in u½Å | the cell's energy in eV above its own minimum, of Sn_Hf–Y_Hf(0) | of Sn_Hf–Y_Hf(-1). Brackets mark a point that the curve leaves out, as one charge's electrons are changing their state there or before it, and a dash one that wasn't obtained.", "points": ["-1.62 | -5.07 | 2.612 | 7.826", "-1.21 | -3.78 | 1.410 | 5.596", "-0.80 | -2.52 | 0.610 | 3.749", "-0.40 | -1.26 | 0.150 | 2.277", "0.00 | 0.00 | 0.000 | 1.163", "0.25 | 0.78 | 0.054 | 0.658", "0.50 | 1.57 | 0.209 | 0.294", "0.75 | 2.35 | 0.444 | 0.074", "1.00 | 3.13 | (0.506) | 0.000", "1.34 | 4.21 | (0.647) | 0.144", "1.70 | 5.32 | (1.094) | 0.608", "2.05 | 6.43 | (1.875) | 1.410", "2.42 | 7.57 | (3.051) | 2.613"]}, "host_crystal": {"primitive_cell_Å": ["5.1136 0.0000 -0.0068", "0.0000 5.1816 0.0000", "-0.8647 0.0000 5.2237"], "supercell_matrix": [[-1, 2, -1], [1, 2, 1], [2, -1, -1]], "nearest_image_Å": 12.4, "means_over_directions_in_r²SCAN": {"optical_permittivity": 4.55, "static_permittivity": 17.6, "mean_longitudinal_optical_phonon_meV": 83}, "masses_of_one_band_and_valley_in_HSE06": {"electron": {"density_of_states": 1.6, "harmonic_mean": 1.3}, "hole": {"density_of_states": 3.1, "harmonic_mean": 2.7}}}, "run_times": ["HSE06 relaxation and search for lower electronic states in our DFT code, 3 runs (144 atoms): 31 to 38 s each on one H100.", "HSE06 in our DFT code: both charges' relaxations, the points of both curves, and the searches for lower electronic states (144 atoms): 248 s on one H100.", "HSE06 relaxation of the perfect supercell, and band edges in the primitive cell, in our DFT code (144 atoms): 19 s on one H200.", "HSE06 electron–phonon couplings with the band edges in our DFT code (144 atoms): 117 s on one H100.", "DD-r²SCAN in our DFT code: both charges' relaxations, the points of both curves, and the searches for lower electronic states (144 atoms): 361 s on one H100.", "DD-r²SCAN relaxation of the perfect supercell, and band edges in the primitive cell, in our DFT code (144 atoms): 17 s on one H200.", "HISS in our DFT code: both charges' relaxations, the points of both curves, and the searches for lower electronic states (144 atoms): 312 s on one H100.", "HISS relaxation of the perfect supercell, and band edges in the primitive cell, in our DFT code (144 atoms): 49 s on one H200.", "r²SCAN in our DFT code: both charges' relaxations, the points of both curves, and the searches for lower electronic states (144 atoms): 1,147 s on 32 vCPUs (Intel Xeon 6975P-C).", "r²SCAN relaxation of the perfect supercell, and band edges in the primitive cell, in our DFT code (144 atoms): 20 s on 32 vCPUs (AMD EPYC)."]}